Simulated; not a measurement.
{"step": "SiH2(CH3)2* → SiH(CH3)2* + H*", "face": "Pt(111)", "about": "Part of a network of reactions for the thermal atomic layer deposition of Pt on itself. The slab was cut from the crystal at rev-vdW-DF2's lattice (a = 3.954 Å), and is 6.8 Å thick, with its lowest 50% of atoms held. In rev-vdW-DF2's tests of this slab with Cl, CO and an adatom, a finer k-mesh than the energies' moved an energy of adsorption by up to 0.02 eV (1.5%), a wider cell (where the site was the same) by 0.03 eV (1.7%), and more held layers by 0.04 eV (2.7%), where the percentages are of those energies' mean size.", "method": "Plane-wave PAW DFT in our DFT code. rev-vdW-DF2 made the structures and vibrations, from starts that learned potentials proposed, and r²SCAN+rVV10, optB88-vdW and RPBE are single points on those structures. optB88-vdW is close kin to rev-vdW-DF2, so their agreement shows little, and RPBE has no dispersion, so it binds large fragments too weakly. A star marks what is adsorbed. Each fragment is alone in its cell on a clean face, where a film that grows is crowded and rough. Energies are electronic, with no zero-point energy unless they say so. The slab is Pt76, with its lowest 38 atoms held, in a cell of 1.29 nm² by 25 Å, with a dipole correction. Its k-mesh is 2×2 shifted for structures and 3×3 shifted for energies, which are extrapolated from a Gaussian smearing of 0.2 eV. Each energy had a search for lower electronic states. rev-vdW-DF2's also tested for a magnet, and the other methods have spin only where it found one. Wavenumbers are with the slab held still, so by the reduced mass the stretch of a bond to one of its atoms is too low, by up to about half where that atom is much the lighter. Reactants and products are each at their lowest found, and apart, from runs that aren't among those timed here. For a metal complex that any cycle doses, a whole silane, H2, O2, O3 and N2O, that is only among the forms in which it lands from the gas. Free molecules and solids were relaxed in rev-vdW-DF2 too, in cells and meshes of their own, and each method has one cutoff for them and the slab. Atoms count as bonded within 1.22 times the sum of their covalent radii plus 0.1 Å, and hollows of different stacking aren't told apart.", "search": "The learned potential PET-MAD began 36 scans and 80 guesses with the bonds half made, and refined the lowest, which it also tried at 24 other places. Another learned potential climbed from 32 copies of the lowest tops. DFT tried 4 of the lowest paths, and a lower one may exist. Moves between sites and conformers are taken to be faster than the step. One calculator jumped between all these structures, which is the likely cause of any warning on its trajectory's energy.", "known_errors": ["Against 15 barriers of small molecules on Ru, Rh, Ir and NiAl, derived from measurements (three are those of functionals that match molecular beams, one of them RPBE), the mean absolute error was 0.41 eV (46% of the mean size) in rev-vdW-DF2, 0.50 (55%) in r²SCAN+rVV10, 0.35 (39%) in optB88-vdW and 0.16 (18%) in RPBE. On average rev-vdW-DF2 put the 7 from the gas 0.56 eV (77%) too low, the 5 splittings on the surface 0.29 eV (31%) too low and the 3 recombinations 0.28 eV (22%) too high. In rev-vdW-DF2, 29 differences between them of over 0.2 eV (0.87 on average) were 58% off, and 86% had the right sign. So rev-vdW-DF2 missed our pass mark (0.2 eV and 25%, with differences under 50% off and 85% right in sign). RPBE met it. Trends between faces are barely tested. No measured case had a halogen, a precursor or a large ligand, or was on Mo or a silicide.", "A random 162 steps were searched again on PET-MAD alone, about three times as hard and from another seed. In rev-vdW-DF2 its top was over 0.1 eV lower (about 14% of a typical barrier) in 24, and that much higher in 11. Only 10 of the lower ones were converged saddles that lead to the products, and those were at most 0.5 eV lower.", "As a test of the program alone, VASP made r²SCAN+rVV10 single points on the same structures for 1099 steps of smaller fragments without spin. Its barriers differed from our DFT code's by a mean 0.004 eV (0.6% of their mean size), and by at most 0.03."], "outcome": "In DFT a rough band between a minimum of the reactants and one of the products showed no saddle above both, so the top is the highest minimum on it.", "top_above_the_free_molecule_eV": {"rev-vdW-DF2": -0.39, "r²SCAN+rVV10": -0.5, "optB88-vdW": -0.48, "RPBE": 0.26, "range": "0.76 eV, 187% of their mean size (0.11 eV without RPBE)", "signs": "differ, but only by RPBE's"}, "rates": {"about": "By transition-state theory, at kT/h over the highest in free energy of the top and the two sides, with no tunnelling, diffusion or count of equivalent paths. Where two fragments meet, a constant is per site, and is to be multiplied by both coverages. The adsorbate's atoms vibrate harmonically on a rigid slab, with imaginary modes and those under 50 cm⁻¹ raised to that, which understates the entropy of what is loosely bound.", "°C": [200, 300, 400], "backward": {"rev-vdW-DF2_zero_point_change_to_the_top_eV": 0.04, "rev-vdW-DF2_prefactor_over_the_top_at_300_°C_per_s": "1.8e+14", "log10_rate_constant_per_s": {"rev-vdW-DF2": [-3.0, 0.1, 2.3], "r²SCAN+rVV10": [-5.7, -2.1, 0.4], "optB88-vdW": [-1.7, 1.2, 3.2], "RPBE": [0.8, 3.2, 4.9], "range": [6.5, 5.3, 4.5], "range_without_RPBE": [4.0, 3.3, 2.8]}}}, "in_rev-vdW-DF2": {"apart": {"SiH(CH3)2*": "Si to 1 Pt", "H*": "H to 3 Pt"}, "along_the_path": {"before": {"eV_against_the_top_on_the_structures_mesh": 0.0, "parting_Si5–H6_Å": 1.5, "bonded": "no bond to the slab"}, "top": {"eV_against_the_top_on_the_structures_mesh": 0.0, "parting_Si5–H6_Å": 1.5, "bonded": "no bond to the slab"}, "after": {"eV_against_the_top_on_the_structures_mesh": -1.4, "parting_Si5–H6_Å": 2.73, "bonded": "Si to 1 Pt; H to 3 Pt"}}, "at_the_top": {"bonds_to_the_slab_Å": "none, and the nearest contact is 2.30 Å", "own_bonds_Å": {"C1–Si5": 1.88, "Si5–H6": 1.5, "Si5–H7": 1.5, "Si5–C8": 1.88}, "bader_charge_e": 0.04, "bader_charges_e": {"C1": -0.71, "Si5": 2.71, "C8": -0.71}, "work_function_eV": {"clean": 5.95, "with_it": 5.78}, "largest_move_of_a_slab_atom_Å": 0.01, "wavenumbers_cm-1": "22 28 39 52 71 74 175 185 205 450 561 617 643 705 818 842 845 874 927 1203 1210 1345 1352 1382 1394 2137 2138 2729 2736 2971 2974 3025 3026", "structure_Å": "C1 0.00 0.00 3.37; H2 0.38 1.03 3.40; H3 -0.11 -0.28 2.29; H4 -1.01 -0.01 3.80; Si5 1.17 -1.22 4.19; H6 0.61 -2.60 4.08; H7 1.31 -0.88 5.64; C8 2.85 -1.15 3.36; H9 2.74 -1.46 2.30; H10 3.58 -1.85 3.81; H11 3.28 -0.14 3.37"}}, "notes": ["SiH2(CH3)2* has no energy, as it relaxed to SiH(CH3)2* + H*."], "doubts": ["Some of these results are doubtful; see the notes after them."], "notes_on_the_results": {"doubts": ["On PET-MAD the molecule broke as it landed in 71 of 112 tries, so it probably also has a faster way to split than this one."]}, "run_times": ["a search for a fragment's poses with the learned potential PET-MAD (87 atoms): 679 s on 16 vCPUs (AMD EPYC).", "a search for a step's saddles with the learned potential PET-MAD (87 atoms): 6,351 s on 16 vCPUs (Intel Xeon).", "rev-vdW-DF2 search for a saddle and its ends in our DFT code, with the learned potential PET-MAD choosing the steps, 2 runs (87 atoms): 333 to 2,325 s each on 16 vCPUs (AMD EPYC, Intel Xeon).", "rev-vdW-DF2 relaxation of a slab in our DFT code (76 atoms): 85 s on 16 vCPUs (Intel Xeon).", "rev-vdW-DF2 single point on a slab in our DFT code, with a search for lower electronic states, 3 runs (76 to 87 atoms): 26 to 491 s each on 16 vCPUs (AMD EPYC).", "r²SCAN+rVV10 single point on a slab in our DFT code, with a search for lower electronic states, 2 runs (76 to 87 atoms): 201 to 525 s each on 16 vCPUs (AMD EPYC, Intel Xeon).", "optB88-vdW single point on a slab in our DFT code, with a search for lower electronic states, 2 runs (76 to 87 atoms): 106 to 199 s each on 16 vCPUs (AMD EPYC, Intel Xeon).", "RPBE single point on a slab in our DFT code, with a search for lower electronic states, 2 runs (76 to 87 atoms): 88 to 181 s each on 16 vCPUs (Intel Xeon).", "searches for saddles and their ends with a learned potential, and not DFT (87 atoms): 31 s on one shared H100.", "rev-vdW-DF2 force constants of an adsorbate by finite differences in our DFT code, 2 runs (87 atoms): 662 to 2,744 s each on 16 vCPUs (AMD EPYC, Intel Xeon)."]}